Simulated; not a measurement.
{"formula": "Sr2CeIrO6", "space_group": "P2_1/c", "property": "a calculation that gave no result", "of": {"calculation": "magnetocrystalline anisotropy", "settings": {"functional": "r2SCAN", "self-consistent": false}}, "method": {"name": "magnetocrystalline anisotropy, for the crystal as relaxed in r²SCAN", "program": "dft"}, "notes": ["The remaining notes are on the crystal's structure and ground state.", "r²SCAN leaves the 4f electron of trivalent Ce at the Fermi level, which can make an insulator a metal. A partly filled 4f shell has several states in r²SCAN, and a calculation can end in one that is up to 0.1 eV per atom above the lowest.", "Without a U, r²SCAN can turn an insulating oxide or halide with moments into a metal.", "The magnetic orders were compared without spin–orbit coupling, which is strong on Ir, and can change which is lowest.", "r²SCAN can give a metal moments that are too large, or that the real one lacks, and can choose the wrong order."], "caution": "The crystal's structure or ground state is in some doubt; see the notes after the results.", "structure": {"cell": {"a": 5.841, "b": 5.877, "c": 10.042, "beta": 124.99}, "sites": [["Sr", "4e", 0.2628, 0.0368, 0.7516], ["Ce", "2a", 0, 0, 0], ["Ir", "2d", 0.5, 0, 0.5], ["O", "4e", 0.1887, 0.0178, 0.266], ["O", "4e", 0.2668, 0.7066, 0.0411], ["O", "4e", 0.3438, 0.2293, 0.0418]], "relaxed_in": "r²SCAN", "starting_structure": "a measured one from the Crystallography Open Database"}, "ground_state": {"method": "r²SCAN", "program": "dft", "energy_above_hull_meV_per_atom": 15, "magnetic_order": "ferromagnetic", "kind_of_order_is_decided_in_this_method": false}, "notes_on_the_results": {"notes": ["The anisotropy is not settled, since the spins' response to spin–orbit coupling could not be solved.", "The remaining notes are on the crystal's structure and ground state.", "The magnetic order is undecided, since the lowest states are too close to rank with confidence.", "Spin–orbit coupling takes the ground state's density of states at the Fermi level from 0.16 to 0.24 per eV per atom."]}, "run_times": {"this_calculation": ["r²SCAN single point with force-theorem magnetic anisotropy, stopped by an error (20 atoms, 168 k-points, spin-polarised): 2.0 min on 16 vCPUs (AMD EPYC)."]}}